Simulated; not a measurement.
{"formula": "UPtIn", "space_group": "P-62m", "property": "magnetic ground state among collinear orders", "method": {"name": "r²SCAN", "program": "dft", "known_error": "On compounds of Ce, Yb and the actinides in our tests, it told rightly whether a magnet has a net moment or is an antiferromagnet in 29 of 41, and gave moments to 30 of 43 that have no magnetic order."}, "notes": ["The moments are spins alone, and a site's is that within a sphere whose radius is about 0.4 of its atom's shortest bond.", "A label such as Pt1 counts that element's sites, in the structure's order.", "The values with spin–orbit coupling rest on a further run, with no atom moved and the spins started along c. All the others leave it out.", "A partly filled 5f shell has several states in r²SCAN, and a calculation can end in one that is up to 0.1 eV per atom above the lowest, with another gap and another ranking of the magnetic orders. In our tests, r²SCAN's volumes for metals with moments on uranium ran from 4% too small to 7% too large.", "The moments on uranium are the spins alone, without the orbital moment, which opposes the spin and is usually as large or larger. The real moments on uranium, and their order, may be quite different, and in many such metals they vanish.", "The fillings of the 5f orbitals in these states weren't compared, so some of the difference between them may not be a coupling of the spins.", "DFT can miss strong correlation in the 5f bands of uranium, so the real states at the Fermi level may be quite different.", "r²SCAN can give a metal moments that are too large, or that the real one lacks, and can choose the wrong order."], "caution": "Some of these results are doubtful; see the notes after them.", "structure": {"cell": {"a": 7.486, "c": 4.131}, "sites": [["U", "3f", 0.4148, 0, 0], ["Pt", "1a", 0, 0, 0], ["Pt", "2d", "1/3", "2/3", 0.5], ["In", "3g", 0.7507, 0, 0.5]], "relaxed_in": "r²SCAN", "starting_structure": "a calculated one from the Materials Project"}, "values": {"magnetic_order": "antiferromagnetic", "kind_of_order_is_decided_in_this_method": true, "net_moment_μB_per_formula_unit": 0.0, "site_moments_μB": {"U": [2.4, -2.4], "Pt1": [0.07, -0.07]}, "with_spin_orbit": {"sizes_of_spin_moments_μB": {"U": 2.2}}, "without_it_on_the_same_k_points": {"sizes_of_spin_moments_μB": {"U": 2.4}}, "list_of_orders": [{"order": "the ground state's order (spins opposed in 2/3 of the U–U pairs at 3.91 Å, all at 4.11 Å and none at 5.39 Å)", "energy_meV_per_magnetic_atom": -24}, {"order": "spins opposed in 2/3 of the U–U pairs at 3.91 Å, all at 4.11 Å and 2/3 at 5.39 Å", "energy_meV_per_magnetic_atom": -5.1}, {"order": "parallel spins", "energy_meV_per_magnetic_atom": 0}, {"order": "spins opposed in 1/3 of the U–U pairs at 3.91 Å, none at 4.11 Å and 2/3 at 5.39 Å", "energy_meV_per_magnetic_atom": 5.7}]}, "measured": ["Measured: saturation moment per atom 0.0833 μB (Fe2P type, polycrystal, 4.2 K, spontaneous moment)."], "ground_state": {"method": "r²SCAN", "program": "dft", "energy_above_hull_meV_per_atom": 0}, "notes_on_the_results": {"notes": ["By their coarse meshes of k-points, the list's energies can be several meV off.", "Spins are opposed in 2/3 of the U–U pairs at 3.90 Å and in all at 4.13 Å.", "This is the lowest state found from nine collinear starts. The list's distances and energies, per U, are from rougher runs with fewer k-points, on the structure relaxed from parallel spins. With the two compared states relaxed and with the full k-points, this state lies 26 meV per U below parallel spins. The list leaves out further states, from +5.9 up.", "In its magnetic order, a distortion shifts atoms by up to 0.02 Å, which is averaged out in the structure that is given."]}}